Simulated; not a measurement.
{"formula": "Sc3Ni4", "space_group": "R-3", "property": "plasma frequency and Fermi velocity", "method": {"name": "r²SCAN", "program": "The DFT code and BoltzTraP2 26.3.1", "known_error": "In our tests on 28 metals, its plasma frequencies missed the measured ones by 13% in the median and were mostly too high, most of all in the magnets Fe and FeSn, at 1.7 and 2.6 times the measured."}, "notes": ["BoltzTraP2 interpolated the bands from 586 irreducible k-points. The sums over the Fermi surface are at 300 K, without spin–orbit coupling. The plasma frequency is Drude's, unscreened. All electrons are taken to have one mean free path λ, which isn't calculated. Correlations that make electrons heavier are left out."], "structure": {"cell": {"a": 11.803, "c": 5.181}, "sites": [["Sc", "18f", 0.0411, 0.2123, 0.2344], ["Ni", "3a", 0, 0, 0], ["Ni", "3b", 0, 0, 0.5], ["Ni", "18f", 0.052, 0.2688, 0.722]], "relaxed_in": "r²SCAN", "starting_structure": "a calculated one from the Alexandria database"}, "values": {"plasma_frequency_eV": 2.79, "rms_fermi_velocity_1e5_m_per_s": 3.11, "resistivity_times_mean_free_path_1e-16_ohm_m2": 20.7, "lowest_plasma_frequency_eV": 2.63, "highest_plasma_frequency_eV": 2.87, "resistivity_times_mean_free_path_along_best_axis_1e-16_ohm_m2": 20.0, "resistivity_times_mean_free_path_along_worst_axis_1e-16_ohm_m2": 22.3}, "ground_state": {"method": "r²SCAN", "program": "dft", "energy_above_hull_meV_per_atom": 64, "magnetic_order": "none"}, "notes_on_the_results": {"notes": ["The plasma frequency is 2.87 eV in the ab plane and 2.63 along c, with a root mean square of 2.79. On their own k-mesh, these sums have 0.46 states per eV and atom at the Fermi level.", "The resistivity times λ is 20.0 × 10⁻¹⁶ Ω m² in the ab plane and 22.3 along c, with a harmonic mean of 20.7."]}, "run_times": {"this_property": ["r²SCAN single point with band energies, 5 runs (14 atoms, 250 k-points): from 15 s (bands at 78 k-points) to 34 s (bands at 320 k-points) on 16 vCPUs (AMD EPYC), summing to 2.0 min.", "BoltzTraP2, band interpolation and Boltzmann transport, 3 runs (14 atoms, 7 bands): from 3 s (78 irreducible k-points) to 4 s (586 irreducible k-points) on 4 vCPUs (AMD EPYC), summing to 10 s.", "Together these used 33 vCPU-minutes."]}}